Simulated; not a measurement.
{"formula": "ZnO", "crystal": "ZnO", "space_group": "P6_3mc", "property": "how much a point defect lowers the lattice thermal conductivity", "of": {"defect": "Ba on Zn's site", "site": "2b (0.3333, 0.6667, -0.0003)", "charge": 0, "unpaired_electrons": 0, "guest's_distance_from_that_site_in_r²SCAN_Å": 0.07, "masses_amu": {"Ba": 137.3, "Zn": 65.4}, "1e20_per_cm3_as_percent_of_the_atoms": 0.12}, "series": ["Defects on Zn's site in ZnO, at a charge of 0, as scatterers of heat", "Ba on Zn's site in ZnO, at each charge, as a scatterer of heat", "Ba on Zn's site in different crystals, at a charge of 0, as a scatterer of heat"], "method": {"programs": "VASP 6.6.1 for the forces, phono3py 4.13 for three-phonon scattering and the Boltzmann equation, FourPhonon 1.3 for four-phonon scattering, and our own scripts for the sum over the three lowest branches, isotope scattering (by Tamura's formula), relaxations, force constants and T-matrix", "steps": ["The defect's spin and starting structure were taken from a separate search of ours in VASP, among several structures.", "It was relaxed in r²SCAN in supercells of 72 and 192 sites, and from r²SCAN's structure in HSE06 and in PBEsol in 72, each at that method's own lattice constants. Since one k-point can distort a defect in the small supercell, r²SCAN relaxed it there with 3 symmetric ones, and the force that one alone then leaves was taken out of the other two methods' relaxations. Its distances and stretching constants are given for the large supercell in r²SCAN, and for the small one in the other two.", "In each of those, force constants were calculated for the guest and its first neighbours, and for any far-moved or spin-bearing atoms and their neighbours, by moves of ±0.02 Å, with symmetry used for equivalent atoms. In r²SCAN's small supercell that was done for the nearest 18 atoms, out to about the second neighbours, and every method takes the outer ones' part from there. HSE06 and PBEsol take the change from the small supercell to the large one from r²SCAN. Further out, to about 9 Å, the change in the force constants comes from the defect's strain and the pure crystal's third-order constants.", "Each phonon's rate of scattering is the T-matrix's, which holds to all orders for one defect in an endless crystal (after Mingo and others, 2010). It's averaged over the defect's orientations, multiplied by the concentration, and added to the phonon's other rates. A rate that is given for a frequency is a weighted mean over the phonons within about 12% of it, each scaled to it as the fourth power (or within about 20% and as the square, for the pure crystal's). So near a sharp resonance it can be far from the rate at that very frequency. Mass and bonds interfere, so their separate parts don't add up to the whole. A resonance here is a frequency at which one scattering channel's phase shift rises through an odd multiple of π/2, where that channel scatters as strongly as it can. It may be sharp or very broad, and is counted only if the shift goes on by at least 0.1π before it falls back. The shifts are found with the crystal's spectrum smoothed over about 0.2% of its highest frequency, so a resonance that needs a sharper feature of that spectrum, such as a flat band's edge, isn't counted. In 200 tests on coarser grids of frequencies and wavevectors, 96% gave the same result within 3%. In the others the lowest resonance moved by up to 60%, or was found on only one grid.", "The pure crystal was relaxed in each method, at 0 K and with no thermal expansion. HSE06's was relaxed in r²SCAN with the hybrid's change in the forces and stress added, as found in a supercell of 72 atoms.", "Its harmonic force constants come from moving each atom by ±0.02 Å, in r²SCAN in a supercell of 192 atoms. HSE06's and PBEsol's are those, plus the method's own difference from r²SCAN in 72 atoms. Each supercell has one k-point, away from Γ, and a cutoff of 420 eV. The dipoles' long-range part has VASP's Born charges in PBEsol, and the electronic permittivity in r²SCAN from our DFT code. It's multiplied by 1.09 in HSE06 and 0.88 in PBEsol, as fitted to their distant force constants.", "Its third- and fourth-order constants were fitted to the forces in small, randomly shaken supercells, in r²SCAN and in PBEsol. HSE06 has no fit of its own. It takes r²SCAN's, with the third order multiplied by 0.94, the ratio of the two methods' cubic forces in one shaken supercell.", "The conductivity is the lattice's alone, with three-phonon, four-phonon and natural isotope scattering, and is a mean over directions unless one is named. Relaxation times were summed over a mesh of 10,625 wavevectors, except in the three lowest branches, which our own script summed over 6,000 distinct ones that crowd towards Γ. There the three- and four-phonon rates are interpolated, with the three-phonon ones near Γ calculated on meshes two and four times as fine. For longer waves than were calculated, both are taken to fall as the square of the frequency. What the full solution of the Boltzmann equation adds to the relaxation times' result was taken from a mesh of 2,025 wavevectors, and the tunnelling between branches was added."], "known_error": "This method missed our pass mark against measurements at 300 K. For 11 impurities that give few free carriers, r²SCAN's added thermal resistivity is typically off by a factor of 1.6, either way, where the mark was 1.5. The worst three are off by 2.5 to 3, and the conductivity itself typically by 22%. Of 21 pairs of their samples that differ clearly, 15 are in the right order. A twelfth impurity gave no result. No oxide is in that check. The change in the force constants is cut off beyond the nearest atoms, in every method alike. Against r²SCAN's own forces for a frozen sound wave, on ten dopants, that put the bonds' part of the scattering off by about 10% in the middle of the acoustic band, and by a typical factor of 1.5 (2.7 at worst) at the lowest frequencies tested, either way. Against published calculations of 12 defects, r²SCAN's added resistivity is within 40% for nine. For three shallow dopants it's about two to four times smaller than theirs, which we haven't explained."}, "results": {"r²SCAN": {"mean_conductivity_at_300_K_W_per_m_K": {"pure": 45.6, "1e17 per cm³": 45.5, "1e18 per cm³": 44.4, "1e19 per cm³": 38.2, "1e20 per cm³": 23.7, "1e21 per cm³": 8.76}, "defects_per_cm3_that_lower_it_by": {"a tenth": 4.9e+18, "half": 1.1e+20}, "with_1e20_defects_per_cm3": {"fall_at_300_K_percent": 48, "added_thermal_resistivity_at_300_K_m_K_per_kW": 20, "conductivity_at_300_K_with_part_of_the_scattering_W_per_m_K": {"the change of mass alone": 34.8, "the change of the bonds alone": 26.0}, "other_conductivities_W_per_m_K": {"across c, at 300 K": {"pure": 44.1, "with_defects": 22.6}, "along c, at 300 K": {"pure": 48.6, "with_defects": 25.9}, "at 200 K": {"pure": 77.9, "with_defects": 32.2}, "at 400 K": {"pure": 31.5, "with_defects": 18.7}, "at 600 K": {"pure": 18.9, "with_defects": 12.9}, "with boundaries that limit free paths to 20 nm, at 300 K": {"pure": 11.0, "with_defects": 8.84}, "with boundaries that limit free paths to 100 nm, at 300 K": {"pure": 22.2, "with_defects": 14.6}, "with boundaries that limit free paths to 1000 nm, at 300 K": {"pure": 36.3, "with_defects": 19.5}}, "below_which_half_of_the_heat_is_carried_by_relaxation_times_at_300_K": {"frequency_THz": {"pure": 2.4}, "free_path_nm": {"pure": 98}}, "mean_scattering_rates_of_phonons_at_300_K_per_ns": {"1.5 THz": {"by_the_defects": 210, "by_their_mass_alone": 1.9, "by_their_bonds_alone": 30, "in_the_pure_crystal": 14}, "2 THz": {"by_the_defects": 89, "by_their_mass_alone": 12, "by_their_bonds_alone": 160, "in_the_pure_crystal": 22}, "3 THz": {"by_the_defects": 64, "by_their_mass_alone": 27, "by_their_bonds_alone": 63, "in_the_pure_crystal": 72}, "4 THz": {"by_the_defects": 51, "by_their_mass_alone": 20, "by_their_bonds_alone": 45, "in_the_pure_crystal": 120}}}, "lowest_resonance": {"frequency_THz": 1.6}, "the_guest's_neighbours": [{"to": "3 O", "distance_Å": 2.43, "stretching_constant_eV_per_Å2": 5.8}, {"to": "1 O", "distance_Å": 2.48, "stretching_constant_eV_per_Å2": 4.7}], "Zn's_neighbours_in_the_pure_crystal": [{"to": "3 O", "distance_Å": 1.97, "stretching_constant_eV_per_Å2": 6.0}, {"to": "1 O", "distance_Å": 1.98, "stretching_constant_eV_per_Å2": 5.6}], "principal_stiffnesses_against_moving_that_atom_alone_eV_per_Å2": {"Ba": [10.8, 11.1, 11.1], "Zn in the pure crystal": [10.8, 11.5, 11.5]}}, "HSE06": {"mean_conductivity_at_300_K_W_per_m_K": {"pure": 51.5, "1e17 per cm³": 51.4, "1e18 per cm³": 49.9, "1e19 per cm³": 42.4, "1e20 per cm³": 26.4, "1e21 per cm³": 10.1}, "defects_per_cm3_that_lower_it_by": {"a tenth": 4.1e+18, "half": 1.1e+20}, "with_1e20_defects_per_cm3": {"fall_at_300_K_percent": 49, "added_thermal_resistivity_at_300_K_m_K_per_kW": 18, "conductivity_at_300_K_with_part_of_the_scattering_W_per_m_K": {"the change of mass alone": 38.8, "the change of the bonds alone": 29.5}, "other_conductivities_W_per_m_K": {"across c, at 300 K": {"pure": 50.4, "with_defects": 25.6}, "along c, at 300 K": {"pure": 53.7, "with_defects": 28.0}, "at 200 K": {"pure": 88.8, "with_defects": 36.6}, "at 400 K": {"pure": 35.4, "with_defects": 20.6}, "at 600 K": {"pure": 21.1, "with_defects": 14.2}, "with boundaries that limit free paths to 20 nm, at 300 K": {"pure": 11.0, "with_defects": 8.91}, "with boundaries that limit free paths to 100 nm, at 300 K": {"pure": 22.6, "with_defects": 14.9}, "with boundaries that limit free paths to 1000 nm, at 300 K": {"pure": 39.1, "with_defects": 20.6}}, "below_which_half_of_the_heat_is_carried_by_relaxation_times_at_300_K": {"frequency_THz": {"pure": 2.3}, "free_path_nm": {"pure": 140}}, "mean_scattering_rates_of_phonons_at_300_K_per_ns": {"1.5 THz": {"by_the_defects": 130, "by_their_mass_alone": 1.6, "by_their_bonds_alone": 18, "in_the_pure_crystal": 11}, "2 THz": {"by_the_defects": 130, "by_their_mass_alone": 9.0, "by_their_bonds_alone": 130, "in_the_pure_crystal": 18}, "3 THz": {"by_the_defects": 56, "by_their_mass_alone": 36, "by_their_bonds_alone": 59, "in_the_pure_crystal": 66}, "4 THz": {"by_the_defects": 52, "by_their_mass_alone": 23, "by_their_bonds_alone": 45, "in_the_pure_crystal": 130}}}, "lowest_resonance": {"frequency_THz": 1.7}, "the_guest's_neighbours": [{"to": "3 O", "distance_Å": 2.4, "stretching_constant_eV_per_Å2": 6.5}, {"to": "1 O", "distance_Å": 2.46, "stretching_constant_eV_per_Å2": 4.9}], "Zn's_neighbours_in_the_pure_crystal": [{"to": "3 O", "distance_Å": 1.98, "stretching_constant_eV_per_Å2": 5.6}, {"to": "1 O", "distance_Å": 1.99, "stretching_constant_eV_per_Å2": 5.2}], "principal_stiffnesses_against_moving_that_atom_alone_eV_per_Å2": {"Ba": [10.9, 11.4, 11.4], "Zn in the pure crystal": [10.6, 11.4, 11.4]}}, "PBEsol": {"mean_conductivity_at_300_K_W_per_m_K": {"pure": 44.0, "1e17 per cm³": 43.8, "1e18 per cm³": 42.7, "1e19 per cm³": 36.9, "1e20 per cm³": 23.2, "1e21 per cm³": 8.86}, "defects_per_cm3_that_lower_it_by": {"a tenth": 4.8e+18, "half": 1.2e+20}, "with_1e20_defects_per_cm3": {"fall_at_300_K_percent": 47, "added_thermal_resistivity_at_300_K_m_K_per_kW": 20, "conductivity_at_300_K_with_part_of_the_scattering_W_per_m_K": {"the change of mass alone": 33.6, "the change of the bonds alone": 25.7}, "other_conductivities_W_per_m_K": {"across c, at 300 K": {"pure": 42.8, "with_defects": 22.3}, "along c, at 300 K": {"pure": 46.3, "with_defects": 25.1}, "at 200 K": {"pure": 75.2, "with_defects": 31.8}, "at 400 K": {"pure": 30.4, "with_defects": 18.2}, "at 600 K": {"pure": 17.9, "with_defects": 12.4}, "with boundaries that limit free paths to 20 nm, at 300 K": {"pure": 10.4, "with_defects": 8.38}, "with boundaries that limit free paths to 100 nm, at 300 K": {"pure": 20.8, "with_defects": 13.9}, "with boundaries that limit free paths to 1000 nm, at 300 K": {"pure": 34.5, "with_defects": 18.9}}, "below_which_half_of_the_heat_is_carried_by_relaxation_times_at_300_K": {"frequency_THz": {"pure": 2.2}, "free_path_nm": {"pure": 110}}, "mean_scattering_rates_of_phonons_at_300_K_per_ns": {"1.5 THz": {"by_the_defects": 220, "by_their_mass_alone": 2.1, "by_their_bonds_alone": 29, "in_the_pure_crystal": 13}, "2 THz": {"by_the_defects": 74, "by_their_mass_alone": 14, "by_their_bonds_alone": 140, "in_the_pure_crystal": 22}, "3 THz": {"by_the_defects": 60, "by_their_mass_alone": 24, "by_their_bonds_alone": 58, "in_the_pure_crystal": 77}, "4 THz": {"by_the_defects": 42, "by_their_mass_alone": 18, "by_their_bonds_alone": 36, "in_the_pure_crystal": 120}}}, "lowest_resonance": {"frequency_THz": 1.6}, "the_guest's_neighbours": [{"to": "3 O", "distance_Å": 2.4, "stretching_constant_eV_per_Å2": 6.2}, {"to": "1 O", "distance_Å": 2.46, "stretching_constant_eV_per_Å2": 4.7}], "Zn's_neighbours_in_the_pure_crystal": [{"to": "4 O", "distance_Å": 1.97, "stretching_constant_eV_per_Å2": 5.6}], "principal_stiffnesses_against_moving_that_atom_alone_eV_per_Å2": {"Ba": [10.5, 10.8, 10.8], "Zn in the pure crystal": [10.4, 10.9, 10.9]}}}, "agreement": "At 300 K, 1e20 of these defects per cm³ lower the mean conductivity by 48% in r²SCAN, 49% in HSE06 and 47% in PBEsol. So the methods agree closely on the added resistivity, whose largest value is 1.10 times the smallest. Beside that of the Zn that it replaces, the guest's mean stiffness is 3% lower in r²SCAN, 1% higher in HSE06 and the same in PBEsol. In every method the change of the bonds alone scatters more than that of mass. The lowest resonance is at 1.6 THz in r²SCAN, 1.7 THz in HSE06 and 1.6 THz in PBEsol.", "structure": {"host": {"cell_in_Å": {"r²SCAN": {"a": 3.241, "c": 5.22}, "HSE06": {"a": 3.255, "c": 5.244}, "PBEsol": {"a": 3.236, "c": 5.225}}, "sites_in_r²SCAN": [["Zn", "2b", 0.3333, 0.6667, -0.0003], ["O", "2b", 0.3333, 0.6667, 0.3793]], "starting_structure": "a measured one from the Crystallography Open Database"}, "the_guest's_place_in_r²SCAN_as_fractions_of_the_cell": [0.334, 0.667, 0.013], "nearby_atoms_in_r²SCAN_in_Å_from_the_guest_with_x_along_a_and_y_in_the_plane_of_a_and_b": [["Ba", 0.0, 0.0, 0.0], ["O", 1.97, -1.14, -0.86], ["O", 0.0, 2.28, -0.86], ["O", -1.97, -1.14, -0.86], ["O", 0.0, 0.0, 2.48], ["O", 0.0, 0.0, -3.23], ["Zn", 1.68, -0.98, 2.69], ["Zn", 0.0, 1.94, 2.69], ["Zn", -1.69, -0.98, 2.69], ["Zn", -1.66, 2.91, -0.08], ["Zn", 1.69, -2.89, -0.08], ["Zn", 3.35, -0.02, -0.08], ["Zn", 1.66, 2.91, -0.08], ["Zn", -3.35, -0.02, -0.08], ["Zn", -1.69, -2.89, -0.08], ["Zn", 1.69, -0.98, -2.78], ["Zn", 0.0, 1.95, -2.78], ["Zn", -1.69, -0.98, -2.78]]}, "notes": {"on all the methods": ["These values are for this defect alone, spread at random, with no clusters or precipitates. The higher concentrations may be far more than the crystal can dissolve.", "Spin–orbit coupling is left out.", "In r²SCAN, the added resistivity at 1e20 per cm³ changes by 4.3% without the finest mesh of wavevectors, by relaxation times, and by under 0.1% if the second neighbours' own force constants come from the strain alone.", "The pure crystal's own force constants and scattering rates were calculated once beforehand, in 715 core-hours, which the runs below leave out."]}, "run_times": ["r²SCAN relaxation in VASP, 4 runs (72 to 192 atoms): 915 to 2,506 s each on 32 vCPUs (AMD EPYC, Intel Xeon).", "r²SCAN relaxation in VASP (72 atoms): 184 s on 16 vCPUs (AMD EPYC).", "r²SCAN force constants in VASP, 2 runs (72 atoms): 2,293 to 2,696 s each on 16 vCPUs (AMD EPYC).", "the change in the force constants, and the supercell's stability, 8 runs: 2 s each on 4 vCPUs (AMD EPYC, Intel Xeon).", "r²SCAN force constants in VASP, 6 runs (192 atoms): 2,735 to 4,423 s each on 32 vCPUs (AMD EPYC, Intel Xeon).", "the T-matrix, and the Boltzmann equation in phono3py, 3 runs: 186 to 234 s each on 16 vCPUs (AMD EPYC, Intel Xeon).", "the scattering's phase shifts, for any resonances, 3 runs: 62 to 72 s each on 16 vCPUs (Intel Xeon).", "HSE06 relaxation in VASP (72 atoms): 1,658 s on 32 vCPUs (Intel Xeon).", "HSE06 force constants in VASP, 6 runs (72 atoms): 1,447 to 2,011 s each on 32 vCPUs (AMD EPYC).", "PBEsol relaxation in VASP (72 atoms): 499 s on 16 vCPUs (Intel Xeon).", "PBEsol force constants in VASP (72 atoms): 1,784 s on 16 vCPUs (AMD EPYC)."]}